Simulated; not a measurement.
{"formula": "Zr2Ir3Al", "space_group": "P6_3/mmc", "property": "Bader charges", "method": {"name": "r²SCAN, with Bader's analysis of the density", "program": "our DFT code", "known_error": "In our tests on over 100 crystals, our DFT code's and VASP's mean charges of an element differed by 0.01 e in the median, and by about 0.3 e at most, in perchlorates, where our DFT code's match a calculation with all the electrons."}, "notes": ["A Bader charge is not an oxidation state: in a salt it's usually smaller, and in an alloy it also counts how the atoms share the space.", "Our own script averages the atoms' charges, and gives any maximum of the density on a bond between two like atoms of a non-metal or metalloid to those atoms.", "Electrons between the atoms, as in an electride, count as an atom's unless the density has a maximum there.", "The values leave out spin–orbit coupling."], "structure": {"cell": {"a": 5.403, "c": 7.848}, "sites": [["Zr", "4f", "1/3", "2/3", 0.0587], ["Ir", "6h", 0.8304, 0.6608, 0.25], ["Al", "2a", 0, 0, 0]], "relaxed_in": "r²SCAN", "starting_structure": "a calculated one from the Open Quantum Materials Database"}, "values": {"mean_charges_e": {"Zr": 1.68, "Ir": -1.79, "Al": 2.02}, "mean_basin_volumes_Å3": {"Zr": 13.5, "Ir": 22.3, "Al": 5.4}}, "ground_state": {"method": "r²SCAN", "program": "our DFT code", "energy_above_hull_meV_per_atom": 23, "magnetic_order": "none"}, "run_times": {"this_property": ["Our DFT code, r²SCAN single point with Bader charges (12 atoms, 567 k-points): 31 s on 4 vCPUs (AMD EPYC)."]}}